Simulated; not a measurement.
{"formula": "(O2)SnF5", "space_group": "C2", "property": "effective masses", "method": {"name": "r²SCAN+rVV10 without spin–orbit coupling or phonons, as the bare bands' conductivity masses, averaged over each edge's carriers at 300 K", "program": "The DFT code and BoltzTraP2 26.3.1", "known_error": "We have no test on magnets or on bands as narrow as its electrons' and holes', whose masses depend strongly on the functional, and whose real carriers often hop as small polarons."}, "notes": ["A carrier's mass is the harmonic mean over directions.", "The distance to the next band is the least at one k-point, among the states within 0.1 eV of the edge.", "A density-of-states mass is that of one band with both spins which would hold as many carriers.", "The moments are held in their order, which a real crystal may have lost at 300 K. Another order, even of nearly the same energy, can halve or double a heavy mass.", "Values are capped at 50 mₑ. A heavier mass is only rough, and the interpolation's noise can make it far too light.", "Coordinates of k are in the reciprocal axes of the conventional cell.", "The remaining notes are on the crystal's structure and ground state.", "Where the moments lie on non-metals, the gap in r²SCAN+rVV10 can be far narrower than a hybrid functional's.", "r²SCAN+rVV10 can choose the wrong magnetic order, or give one to a crystal that really has none."], "caution": "Some of these results are doubtful; see the notes after them.", "values": {"electron_mass_mₑ": 48, "electron_masses_by_direction_mₑ": {"at 5° from the normal to the ab plane": 25, "along b": "over 50", "at 5° from a": "over 50"}, "electron_density_of_states_mass_mₑ": 22, "effective_density_of_conduction_states_at_300_K_per_cm3": 2.5e+21, "conduction_bottom_at": "near k = (1, 0.22, 0)", "distance_to_the_next_conduction_band_of_its_spin_eV": 4.31, "distance_to_the_conduction_bottom_of_the_other_spin_eV": 0.66, "hole_mass_mₑ": 30, "hole_masses_by_direction_mₑ": {"at 12° from the normal to the bc plane": 15, "at 12° from c": 42, "along b": "over 50"}, "hole_density_of_states_mass_mₑ": 17, "effective_density_of_valence_states_at_300_K_per_cm3": 1.8e+21, "valence_top_at": "near k = (0.51, 0, 0.13)", "distance_to_the_next_valence_band_of_its_spin_eV": 0.34, "distance_to_the_valence_top_of_the_other_spin_eV": 0.39}, "structure": {"cell": {"a": 9.008, "b": 4.094, "c": 6.628, "beta": 117.82}, "sites": [["Sn", "2a", 0, 0, 0], ["O", "2b", 0, 0.5297, 0.5], ["O", "2b", 0, 0.8076, 0.5], ["F", "2a", 0, 0.4984, 0], ["F", "4c", 0.1397, -0.0063, 0.843], ["F", "4c", 0.1917, 0.9956, 0.2969]], "relaxed_in": "r²SCAN+rVV10", "starting_structure": "a calculated one from the Alexandria database"}, "ground_state": {"method": "r²SCAN+rVV10", "program": "dft", "energy_above_hull_meV_per_atom": 0, "magnetic_order": "ferromagnetic", "kind_of_order_is_decided_in_this_method": false}, "notes_on_the_results": {"notes": ["Electrons, whose edge lies at a point near k = (1, 0.22, 0): 24.6 mₑ at 5° from the normal to the ab plane, 59 along b and 200 at 5° from a, with a harmonic mean of 48.0. Their density-of-states mass, that of one band with both spins which would hold as many carriers as all their valleys do, is 21.7 mₑ. At the edge's own wavevector, the next band of its spin lies 5.71 eV higher. Among the states within 0.1 eV of the edge, that vertical distance falls to about 4.31 eV. The other spin's edge lies about 0.66 eV higher.", "Holes, whose edge lies at a point near k = (0.51, 0, 0.13): 14.8 mₑ at 12° from the normal to the bc plane, 42.4 at 12° from c and 110 along b, with a harmonic mean of 29.9. Their density-of-states mass, that of one band with both spins which would hold as many carriers as all their valleys do, is 17.2 mₑ. At the edge's own wavevector, the next band of its spin lies 0.41 eV lower. Among the states within 0.1 eV of the edge, that vertical distance falls to about 0.34 eV. The other spin's edge lies about 0.39 eV lower.", "HSE06 puts the valence top at zone-boundary point k = (1, 0, 0), so the holes' masses may differ from these.", "The gap of these bands, 1.18 eV, is well under HSE06's, 2.86, so their edges may be other states than the real ones, or have other shapes.", "The remaining notes are on the crystal's structure and ground state.", "The magnetic order is undecided, since the lowest states are too close to rank with confidence."]}, "run_times": {"this_property": ["r²SCAN+rVV10 single point with band energies, 5 runs (8 atoms, 384 k-points, spin-polarised): from 12 s (bands at 2 k-points) to 23 s (bands at 320 k-points) on 16 vCPUs (AMD EPYC), summing to 87 s.", "BoltzTraP2, band interpolation and Boltzmann transport (8 atoms, 5 bands, 278 irreducible k-points): 6 s on 4 vCPUs (Intel Xeon).", "Together these used 24 vCPU-minutes."]}}